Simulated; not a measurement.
{"formula": "Sr3In2Ge4", "space_group": "C2/m", "property": "band gap", "method": {"name": "HSE06, without phonons or spin–orbit coupling, but for the values that name the coupling", "program": "dft", "known_error": "In our tests HSE06 closed several narrow gaps, of up to 0.3 eV, and an optical one of 0.75 eV. A zero can also be false where the real crystal has a lower symmetry."}, "notes": ["The change that spin–orbit coupling makes to the gap is from HSE06 made self-consistent with it."], "caution": "The crystal's structure or ground state is in some doubt; see the notes after the results.", "values": {"band_gap_eV": 0.0, "band_gap_with_spin_orbit_eV": 0.0}, "structure": {"cell": {"a": 12.951, "b": 4.301, "c": 9.3, "beta": 111.55}, "sites": [["Sr", "2a", 0, 0, 0], ["Sr", "4i", 0.3934, 0, 0.3127], ["In", "4i", 0.3002, 0, 0.6604], ["Ge", "4i", 0.0937, 0, 0.3914], ["Ge", "4i", 0.2921, 0, 0.9579]], "relaxed_in": "r²SCAN", "starting_structure": "a calculated one from the Alexandria database"}, "ground_state": {"method": "r²SCAN", "program": "dft", "energy_above_hull_meV_per_atom": 36, "band_gap_eV": 0.0, "magnetic_order": "none"}, "notes_on_the_results": {"notes": ["The valence and conduction bands overlap, by at least 0.17 eV.", "With the coupling, the valence and conduction bands overlap, by at least 0.20 eV.", "The remaining notes are on the crystal's structure and ground state.", "The ground state's bands, in r²SCAN, touch or overlap only slightly, and that functional can close a real gap."]}, "run_times": {"this_property": ["HSE06 single point with band energies (9 atoms, 81 k-points, bands at 9 k-points): 32 s on 16 vCPUs (AMD EPYC).", "r²SCAN+SOC single point with band energies (9 atoms, 120 k-points, with a search for the band edges over many further k-points): 36 s on 16 vCPUs (AMD EPYC).", "HSE06+SOC single point with band energies (9 atoms, 81 k-points, bands at 4 k-points): 2.5 min on 32 vCPUs (AMD EPYC).", "Together these used 98 vCPU-minutes."]}}